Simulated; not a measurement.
{"formula": "ZnTe", "space_group": "P6_3mc", "property": "point defect", "of": {"defect": "interstitial H"}, "method": {"name": "HSE06 supercell at one k-point, with the atoms held where r²SCAN+rVV10 left them after a search in PBEsol, and corrected for its size", "program": "VASP 6.6.1, with our DFT code for the band gap and the permittivities, and pydefect 0.10.1 for the correction", "known_error": "Hydrogen's levels were 0.09 eV from measured ones on average in eight semiconductors."}, "notes": ["Charges from +1 to −3 were calculated, in a supercell of 48 atoms whose images lie 11.1 Å apart. There, at one mean-value k-point, away from Γ, VASP relaxed 19 defect structures with PBEsol, and then, with r²SCAN+rVV10, the best at each charge that the defect held. A relaxation stops, often at its first step in the second functional, once it is predicted to gain under 4 meV more in the first or 8 meV in the second, and that gain is counted. One that runs out of steps may have up to 50 meV left. The size correction (after Kumagai and Oba) uses a static permittivity of 9.8 to 10.3 by axis.", "Only the nearest neighbours are listed, so longer bonds may be left out.", "The remaining notes are on the crystal's structure and ground state.", "A real form can lie above another if it is made at high pressure or temperature. DFT can also misrank two forms, as r²SCAN puts rutile above anatase, and hcp Co above bcc.", "The gap in r²SCAN+rVV10 is typically 20 to 30% too narrow, by our tests.", "With spin–orbit coupling a gap in r²SCAN+rVV10 is usually too narrow, so it needn't be nearer the real one than the gap without."], "values": {"host_band_gap_eV": 2.34, "stable_charges": [1, -1], "transition_levels": [{"charges": "+1/-1", "above_valence_band_eV": 1.02, "below_conduction_band_eV": 1.33}]}, "structure": {"cell": {"a": 4.288, "c": 7.065}, "sites": [["Zn", "2b", "1/3", "2/3", 0], ["Te", "2b", "1/3", "2/3", 0.3732]], "relaxed_in": "r²SCAN+rVV10", "starting_structure": "a measured one from the Crystallography Open Database"}, "ground_state": {"method": "r²SCAN+rVV10", "program": "our DFT code", "energy_above_hull_meV_per_atom": 6, "magnetic_order": "none"}, "notes_on_the_results": {"notes": ["VASP then ran HSE06 on four of the defect's structures and on the perfect cell, with the atoms held. Those are the states that were stable in r²SCAN or might become so, and the hybrid hasn't tested any other charge. The valence-band top is the perfect cell's highest level, moved by r²SCAN's step from its k-point to the true top, and the gap of 2.3 eV is HSE06's by our DFT code. These values leave out spin–orbit coupling, which narrows the ground state's gap by 0.28 eV.", "As the Fermi level rises through the gap, the defect's charge goes from +1 to −1. (+1/−1) lies 1.02 eV above the valence-band top and 1.33 eV below the conduction-band bottom. It takes more than one electron at once (negative U), and there the charge 0 lies 0.49 eV higher.", "Counting from the valence-band top, the study from r²SCAN+rVV10's energies, in the same gap, has (+1/−1) at 0.88 eV.", "At a charge of +1, it has 1 Te at 1.70 Å and 1 Zn at 1.95 Å. At a charge of −1, it has 2 Zn at 1.69 to 1.73 Å, and 2 Zn atoms have moved 0.8 to 0.9 Å towards it.", "The remaining notes are on the crystal's structure and ground state.", "The crystal lies 6 meV per atom above another structure of this formula, a measured one (COD 1540181) in space group F-43m."]}, "run_times": {"this_property": ["Our DFT code, r²SCAN single point, 2 runs (4 atoms): 5 s (108 k-points) and 8 s (486 k-points) on 4 vCPUs (AMD EPYC).", "Our DFT code, r²SCAN single point with band energies, 3 runs (4 atoms): from 5 s (108 k-points, bands at 3 k-points) to 9 s (108 k-points, bands at 64 k-points) on 4 vCPUs (AMD EPYC), summing to 21 s.", "Our DFT code, HSE06 single point with band energies (4 atoms, 108 k-points, bands at 2 k-points): 36 s on 16 vCPUs (AMD EPYC).", "Our DFT code, r²SCAN DFPT Γ-point phonons, permittivity and Born charges with their ground state (4 atoms, 196 k-points, 600-point k-mesh for the density and further k-points of its own for the field's response): 79 s on 4 vCPUs (AMD EPYC).", "pydefect, finite-size charge corrections, 30 runs: 2 to 4 s each on 4 vCPUs, summing to 72 s.", "Its runs, timed or not, include those on the perfect crystal, and the semilocal search for the defect's structures."]}}